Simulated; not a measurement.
{"title": "On amorphous ZrF₄, one Zr atom takes 1 Br in exchange for the surface's halide", "sort": "ligand exchange", "process": "A model of a step in thermal atomic layer etching. Materials and reagents are varied systematically, so this pair needn't be a known or workable etch.", "surface": "amorphous ZrF₄. The reacting atom is one of the top Zr atoms, chosen for its low coordination. It starts with 6 F as neighbours, of which 1 F is terminal.", "notation": "Each energy is that of its equation's right side less the left, so it's negative where energy is released. What isn't in square brackets is a gas.", "series": [{"series": "On fluorides and fluorinated surfaces, a metal atom takes 1 Br in exchange for the surface's halide", "what_changes": "the surface", "here": "amorphous ZrF₄"}, {"series": "On surfaces of ZrF₄, a metal atom takes 1 Br in exchange for the surface's halide", "what_changes": "the face or the site", "here": "amorphous ZrF₄"}, {"series": "On amorphous ZrF₄, one Zr atom takes 1 of an anionic ligand in exchange for the surface's halide", "what_changes": "the ligand", "here": "Br"}, {"series": "On amorphous ZrF₄, one Zr atom takes one Br after another", "what_changes": "their number", "here": 1}], "method": {"slab": "The slab is the lowest of 16 melts that were quenched within about 25 ps by the learned potential PET-MAD with D3(BJ). Both its sides were relaxed in r²SCAN+rVV10 before its lowest atoms were held. For this record DFT relaxed all but the 29 held atoms of the slab's 105 (Zr₂₁F₈₄), in a periodic cell of 11.80 by 11.80 Å at 90° (1.39 nm²) that is 32.5 Å high.", "dft": "Plane-wave PAW DFT in our DFT code, with a cutoff of 570 eV (around which the plane waves fade out), the Γ point alone, Gaussian smearing of 0.02 eV and a dipole correction. Each gas is one molecule in a box, at the same cutoff. Structures were converged on r²SCAN+rVV10's own forces, to 0.03 eV/Å unless a doubt says otherwise, by our optimiser, in which a learned potential only chooses the next point. Each energy is then a single point with a search for lower electronic states, magnetic ones included. The values in HSE06-D3(BJ), rev-vdW-DF2, RPBE and ωB97M-V are such single points on r²SCAN+rVV10's structures, and not those methods' own minima or saddles. RPBE has no dispersion term, so can put a state that dispersion binds, as it does a large adsorbed molecule, far too high.", "search": "Each changed surface was searched with the potential PET-MAD-S 1.6, learned from r²SCAN without spin, with D3(BJ) added, in 144 to 480 relaxations from random starts, short hot dynamics, ligands placed anew and hops of anions. Only forms in which every ligand is whole and bonded to the reacting atom, and no other metal atom has moved by over 1.6 Å, were counted. Those counts include a deeper search, from new starts and with more moves of anions, for the surface without its Zr atom and 4 F. Molecules' shapes and spins were searched with the learned potential OrbMol-v2. DFT relaxed the lowest one or few of each, and its own lowest is given. A lower form may exist."}, "known_errors": ["This sort missed our check against the temperatures at which chlorosilanes and TiCl₄ begin to etch fluoride powders, which tests only an order. Over 17 cases, the energy of an atom's whole removal from one flat face in r²SCAN+rVV10 put 28 of 38 like pairs (74%) in the measured order, where the mark was 75% and chance gives 50%. Those cases rest on seven slabs, and no other ligand or sort of surface was tested.", "Those repeats were made without any deeper search. On halides, slabs with 1.5 to 2.1 times the atoms changed 12 cases' energies by 0.076 eV on average (2.1% of their mean size), and by at most 0.22. VASP, on the same structures and where it found the same total moments, changed 26 cases' energies by 0.035 eV on average (1.3% of their mean size), and by at most 0.18. A finer k-mesh changed 24 cases' energies by 0.007 eV on average (0.2% of their mean size), and by at most 0.08.", "With two or more ligands on the atom, one search alone can miss a far lower form. ", "Molecules and crystals passed our check of the changes between like cases, against measured or tabulated enthalpies, which include the vibrations that these energies lack. r²SCAN+rVV10's mean errors, with their shares of the enthalpies' mean size, were 0.17 eV (5%) for 19 sublimations of halides, 0.10 eV (9%) for 13 gaseous dimers and adducts, 0.31 eV (33%) for 9 gas reactions that each exchange two to four F for Cl (half of it from InF₃ alone) and 0.33 eV (35%) for 4 reactions that form gaseous acetylacetonates. In the first two groups its values mostly lie above the enthalpies. On r²SCAN+rVV10's structures the four shares were 4, 8, 50 and 52% in HSE06-D3(BJ); 11, 10, 39 and 46% in rev-vdW-DF2; 43, 42, 41 and 53% in RPBE; 4, 5, 35 and 24% in ωB97M-V.", "Energies are electronic ones, extrapolated to no smearing, with no zero-point, thermal or entropy terms and no spin–orbit coupling. They hold for this slab and coverage, and the slab's size wasn't varied for this case.", "These are differences between minima. No barrier was calculated, nor any decomposition of the ligands, and each gas is the one written molecule, though some would condense or form larger ones."], "doubts": ["An amorphous surface has many unlike sites, and this is one site of one small model."], "values": [{"quantity": "energy to take up the last ligand from its acid", "definition": "[the starting surface] + HBr → [the surface with 1 Br on its Zr atom and 1 F fewer] + HF", "eV": {"r²SCAN+rVV10": 0.24, "HSE06-D3(BJ)": 0.15, "rev-vdW-DF2": 0.28, "RPBE": 0.36, "ωB97M-V": 0.28}, "agreement": "The 4 methods with dispersion agree on the sign, and span 0.13 eV, or 54% of r²SCAN+rVV10's value. RPBE, without dispersion, has the same sign as r²SCAN+rVV10."}, {"quantity": "energy for the atom to leave with its ligands", "definition": "[the surface with 1 Br on its Zr atom and 1 F fewer] → [the surface without its Zr atom and 4 F] + ZrF₃Br", "eV": {"r²SCAN+rVV10": 2.91, "HSE06-D3(BJ)": 2.71, "rev-vdW-DF2": 2.35, "ωB97M-V": 2.9}}, {"quantity": "energy for the atom to leave as its plain halide", "definition": "[the starting surface] → [the surface without its Zr atom and 4 F] + ZrF₄", "eV": {"r²SCAN+rVV10": 2.97, "HSE06-D3(BJ)": 2.73, "rev-vdW-DF2": 2.39, "ωB97M-V": 2.97}}, {"quantity": "energy of the whole removal from this site", "definition": "[the starting surface] + HBr → [the surface without its Zr atom and 4 F] + ZrF₃Br + HF", "eV": {"r²SCAN+rVV10": 3.15, "HSE06-D3(BJ)": 2.85, "rev-vdW-DF2": 2.62, "ωB97M-V": 3.19}}, {"quantity": "energy to take up the last ligand from another reagent", "definition": "[the starting surface] + SiBr₄ → [the surface with 1 Br on its Zr atom and 1 F fewer] + SiFBr₃", "eV": {"r²SCAN+rVV10": -0.31, "HSE06-D3(BJ)": -0.26, "rev-vdW-DF2": -0.21, "RPBE": -0.1, "ωB97M-V": -0.25}, "agreement": "The 4 methods with dispersion agree on the sign, and span 0.10 eV, or 32% of r²SCAN+rVV10's value. RPBE, without dispersion, has the same sign as r²SCAN+rVV10."}, {"quantity": "energy of the whole removal from this site by that reagent", "definition": "[the starting surface] + SiBr₄ → [the surface without its Zr atom and 4 F] + ZrF₃Br + SiFBr₃", "eV": {"r²SCAN+rVV10": 2.6, "HSE06-D3(BJ)": 2.45, "rev-vdW-DF2": 2.14, "ωB97M-V": 2.65}}], "states": {"about": "All of these are r²SCAN+rVV10's, unless a key names another method. An atom's number is its place in the cell, and a bonded neighbour is any atom within about 1.3 times the sum of the covalent radii. A slab's gap and edges are those of the whole thin slab at its k-points, surface states and underside included, so they aren't the material's own. Where a molecule has no bound empty level, its LUMO is a state of its box. The dipole is the whole cell's, and is positive where its positive end is on top. Numbers differ from state to state. Positions are those of the reacting atom, its ligands and their bonded neighbours, or of the atoms around a vacancy, with the vacuum along +z.", "each": [{"state": "the starting surface", "formula": "Zr₂₁F₈₄", "bonded_neighbours_Å": {"Zr91": "F26 1.87, F61 2.02, F31 2.03, F56 2.04, F35 2.05, F71 2.12"}, "bonds_that_tie_it_to_the_surface_Å": {"Zr91": [2.02, 2.03, 2.04, 2.05, 2.12]}, "bader_charges_e": {"Zr91": 2.89}, "gap_eV": {"r²SCAN+rVV10": 5.57, "HSE06-D3(BJ)": 7.06}, "band_edges_from_the_vacuum_eV": {"r²SCAN+rVV10": {"highest_filled": -10.66, "lowest_empty": -5.09}, "HSE06-D3(BJ)": {"highest_filled": -11.84, "lowest_empty": -4.78}}, "dipole_e_Å": -0.31, "positions_Å": "F26 0.28 5.49 17.56; F31 -1.58 5.10 15.17; F35 2.39 5.20 15.39; F56 0.40 7.38 15.39; F61 0.55 3.36 15.47; F71 0.56 5.50 13.59; Zr91 0.37 5.36 15.69"}, {"state": "the surface with 1 Br on its Zr atom and 1 F fewer", "formula": "Zr₂₁BrF₈₃", "other_starts_relaxed_by_dft_lie_higher_by_eV": [0.2, 0.32, 0.36], "bonded_neighbours_Å": {"Zr90": "F60 2.02, F31 2.03, F55 2.04, F26 2.05, F70 2.11, Br105 2.47"}, "bonds_that_tie_it_to_the_surface_Å": {"Zr90": [2.02, 2.03, 2.04, 2.05, 2.11]}, "ligands'_bonds_to_metal_atoms_Å": ["Br: Br105–Zr90 2.47"], "rise_from_its_starting_place_Å": 0.0, "bader_charges_e": {"Zr90": 2.75, "Br105": -0.52}, "gap_eV": {"r²SCAN+rVV10": 3.91, "HSE06-D3(BJ)": 4.8}, "band_edges_from_the_vacuum_eV": {"r²SCAN+rVV10": {"highest_filled": -8.88, "lowest_empty": -4.97}, "HSE06-D3(BJ)": {"highest_filled": -9.44, "lowest_empty": -4.65}}, "dipole_e_Å": -0.21, "positions_Å": "F26 2.38 5.20 15.37; F31 -1.58 5.12 15.16; F55 0.41 7.38 15.37; F60 0.54 3.37 15.42; F70 0.56 5.50 13.59; Zr90 0.37 5.37 15.69; Br105 0.24 5.47 18.15"}, {"state": "HBr", "formula": "HBr", "bonded_neighbours_Å": {"H1": "Br2 1.42"}, "bader_charges_e": {"H1": 0.13, "Br2": -0.13}}, {"state": "HF", "formula": "HF", "bonded_neighbours_Å": {"H1": "F2 0.92"}, "bader_charges_e": {"H1": 0.72, "F2": -0.72}}, {"state": "the surface without its Zr atom and 4 F", "formula": "Zr₂₀F₈₀", "other_starts_relaxed_by_dft_lie_higher_by_eV": [0.04, 0.15, 0.18, 0.2], "bonded_neighbours_Å": {"F26": "Zr81 1.88", "F67": "Zr86 2.07, Zr82 2.27", "Zr81": "F26 1.88, F5 2.03, F22 2.06, F23 2.13, F55 2.13, F24 2.14, F15 2.39", "Zr82": "8 F at 1.87 to 2.27", "Zr86": "8 F at 2.04 to 2.71", "F34": "Zr90 1.88", "Zr100": "F20 1.88, F30 1.91, F47 2.07, F39 2.08, F45 2.10, F68 2.21", "Zr91": "F40 1.86, F33 2.06, F15 2.08, F19 2.12, F18 2.14, F1 2.26, F58 2.27"}, "gap_eV": {"r²SCAN+rVV10": 5.75, "HSE06-D3(BJ)": 7.24}, "dipole_e_Å": -0.05, "positions_Å": "F26 10.08 4.78 15.34; F34 16.35 15.96 15.55; F67 12.20 6.80 13.77; Zr81 9.21 3.91 13.92; Zr82 11.97 9.03 14.14; Zr86 11.76 6.28 11.81; Zr91 7.92 8.02 14.15; Zr100 13.15 12.91 14.83"}, {"state": "ZrF₃Br", "formula": "ZrBrF₃", "bonded_neighbours_Å": {"Zr1": "F2 1.89, F3 1.89, F4 1.89, Br5 2.50"}, "bader_charges_e": {"Zr1": 2.63, "F2": -0.68, "F3": -0.68, "F4": -0.68, "Br5": -0.6}, "homo_lumo_gap_eV": {"r²SCAN+rVV10": 5.69, "HSE06-D3(BJ)": 6.57}, "positions_Å": "Zr1 8.20 8.30 8.04; F2 8.32 9.48 6.56; F3 8.08 6.53 7.40; F4 9.78 8.47 9.07; Br5 6.20 8.85 9.43"}, {"state": "ZrF₄", "formula": "ZrF₄", "bonded_neighbours_Å": {"Zr1": "F5 1.90, F3 1.90, F2 1.90, F4 1.90"}, "bader_charges_e": {"Zr1": 2.75, "F5": -0.69}}, {"state": "SiBr₄", "formula": "SiBr₄", "bonded_neighbours_Å": {"Si1": "Br4 2.19, Br3 2.19, Br5 2.19, Br2 2.19"}, "bader_charges_e": {"Si1": 2.72, "Br5": -0.68}}, {"state": "SiFBr₃", "formula": "SiBr₃F", "bonded_neighbours_Å": {"Si1": "F2 1.58, Br3 2.18, Br4 2.18, Br5 2.18"}, "bader_charges_e": {"Si1": 2.94, "F2": -0.86, "Br5": -0.69}}]}, "run_times": ["r²SCAN+rVV10 relaxation in our DFT code, with the learned potential PET-MAD choosing the steps, 15 runs (100 to 105 atoms): 66 to 453 s each on 16 vCPUs (AMD EPYC, Intel Xeon).", "r²SCAN+rVV10 single point in our DFT code, with a search for lower electronic states, 15 runs (100 to 105 atoms): 83 to 688 s each on 16 vCPUs (AMD EPYC, Intel Xeon, Intel Xeon 6975P-C).", "search for low forms with the learned potential PET-MAD and D3(BJ), 6 runs (100 to 105 atoms): 1,626 to 4,433 s each on 16 vCPUs (AMD EPYC, Intel Xeon).", "rev-vdW-DF2 single point in our DFT code, with a search for lower electronic states, 4 runs (100 to 105 atoms): 84 to 153 s each on 16 vCPUs (AMD EPYC, Intel Xeon, Intel Xeon 6975P-C).", "RPBE single point in our DFT code, with a search for lower electronic states, 4 runs (100 to 105 atoms): 38 to 93 s each on 16 vCPUs (AMD EPYC, Intel Xeon).", "HSE06-D3(BJ) single point in our DFT code, with a search for lower electronic states, 4 runs (100 to 105 atoms): 17 to 25 s each on one H100.", "ωB97M-V single point in our DFT code, with a search for lower electronic states, 4 runs (100 to 105 atoms): 43 to 83 s each on one H100.", "search for a molecule's low forms with the learned potential OrbMol-v2, 6 runs (2 to 5 atoms): 9 to 17 s each on 8 vCPUs (AMD EPYC, Intel Xeon).", "r²SCAN+rVV10 relaxation of a molecule in our DFT code, with the learned potential OrbMol-v2 choosing the steps, 6 runs (2 to 5 atoms): 12 to 18 s each on 16 vCPUs (AMD EPYC).", "r²SCAN+rVV10 single point of a molecule in our DFT code, with a search for lower electronic states, 6 runs (2 to 5 atoms): 32 to 153 s each on 8 vCPUs (AMD EPYC, Intel Xeon).", "rev-vdW-DF2 single point of a molecule in our DFT code, with a search for lower electronic states, 6 runs (2 to 5 atoms): 18 to 61 s each on 8 vCPUs (AMD EPYC, Intel Xeon).", "RPBE single point of a molecule in our DFT code, with a search for lower electronic states, 6 runs (2 to 5 atoms): 9 to 30 s each on 8 vCPUs (AMD EPYC, Intel Xeon).", "HSE06-D3(BJ) single point of a molecule in our DFT code, with a search for lower electronic states, 2 runs (2 atoms): 19 to 21 s each on 8 vCPUs (AMD EPYC).", "ωB97M-V single point of a molecule in our DFT code, with a search for lower electronic states, 2 runs (2 atoms): 59 to 66 s each on 8 vCPUs (AMD EPYC).", "HSE06-D3(BJ) single point of a molecule in our DFT code, with a search for lower electronic states (5 atoms): 44 s on 16 vCPUs (Intel Xeon).", "ωB97M-V single point of a molecule in our DFT code, with a search for lower electronic states (5 atoms): 124 s on 16 vCPUs (Intel Xeon).", "HSE06-D3(BJ) single point of a molecule in our DFT code, with a search for lower electronic states, 3 runs (5 atoms): 11 to 12 s each on one H200.", "ωB97M-V single point of a molecule in our DFT code, with a search for lower electronic states, 2 runs (5 atoms): 14 to 17 s each on one H200.", "ωB97M-V single point of a molecule in our DFT code, with a search for lower electronic states (5 atoms): 17 s on one H100."]}